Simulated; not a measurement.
{"formula": "Li3SbO4", "space_group": "P2/c", "property": "point defect", "of": {"defect": "N on O's site", "site": ["O", "4g", 0.2762, 0.3977, 0.5061]}, "method": {"name": "r²SCAN supercell at one k-point, searched from several starting structures in PBEsol, relaxed in VASP, given its energies by single points in our DFT code, corrected for its size, and set against HSE06's band edges", "program": "VASP 6.6.1 for the supercells' structures, with our DFT code for their energies, our DFT code for the band edges and the permittivity, and pydefect 0.10.1 for the correction", "known_error": "Twenty-four acceptors' levels were 0.26 eV from measured ones on average, and mostly too deep; formation energies were 0.5 eV off for Schottky and Frenkel pairs, nearly all in halides, and a like calculation of neutral oxygen vacancies was 0.8 eV off. All those tests but the oxygen vacancies' had VASP's energies for the supercells, and not our DFT code's. The cells weren't relaxed again in our DFT code, which would usually change the energies only slightly. A capture's relaxation and emission peak are more sensitive to that."}, "notes": ["Charges from +1 to −1 were calculated, in a supercell of 96 atoms whose images lie 9.9 Å apart. There, at one mean-value k-point, away from Γ, VASP relaxed eleven defect structures with PBEsol, and then, with r²SCAN, the best at each charge that the defect held. A relaxation stops, often at its first step in the second functional, once it is predicted to gain under 4 meV more in the first or 8 meV in the second, and that gain is counted. One that runs out of steps may have up to 50 meV left. The size correction (after Kumagai and Oba) uses a static permittivity of 11.6 to 14.1 by axis. Of two sites it is on the one that is lowest at a charge of −1, by 0.99 eV in PBEsol. Its other charges were started only there, and on another site its levels may differ.", "N₂ and O₂ are taken as no richer than at 1000 K and 1 bar, and all else is at 0 K.", "Each charge's spin was chosen at a k-point that splits degenerate levels, and in PBEsol unless another came close there, so a higher one may be the true one. Only the nearest neighbours are listed, so longer bonds may be left out. HSE06 often makes so wide a gap too narrow, by a few tenths of an eV or, in the widest, by over 2 eV, so levels may lie further from one edge or both than is given, and one just inside the true gap may be missed. The edges' error also passes into the formation energies of charged states, and of those with a shallow or localised carrier.", "The remaining notes are on the crystal's structure and ground state.", "The gap in r²SCAN is typically 20 to 30% too narrow, by our tests."], "caution": "Some of these results are doubtful; see the notes after them.", "structure": {"cell": {"a": 5.113, "b": 6.079, "c": 5.113, "beta": 108.54}, "sites": [["Li", "2e", 0, 0.0709, 0.25], ["Li", "2e", 0, 0.6469, 0.25], ["Li", "2f", 0.5, 0.8891, 0.25], ["Sb", "2f", 0.5, 0.3555, 0.25], ["O", "4g", 0.255, 0.1386, 0.0227], ["O", "4g", 0.2762, 0.3977, 0.5061]], "relaxed_in": "r²SCAN", "starting_structure": "a measured one from the Crystallography Open Database"}, "values": {"host_band_gap_eV": 5.15, "stable_charges": [1, 0, -1], "transition_levels": [{"charges": "+1/0", "above_valence_band_eV": null, "below_conduction_band_eV": null}, {"charges": "0/-1", "above_valence_band_eV": 2.29, "below_conduction_band_eV": 2.86}], "formation_energy_with_fermi_level_at_valence_band_top_eV": {"+1": null, "0": 3.33, "-1": 5.62}, "formation_energy_with_fermi_level_in_mid_gap_eV": 3.04, "growth_for_these_energies": {"favours_the_defect": "most", "chemical_potentials_from_elements_at_0_K_eV": {"N": -1.03, "O": -2.73}, "in_equilibrium_with": ["N₂ gas at 1000 K and 1 bar", "elemental Sb", "solid Li₅SbO₅ from the Materials Project"]}, "unpaired_electrons": {"+1": null, "0": 1, "-1": 0}, "capture_of_a_carrier": {"charge_before": 0, "captures": "electron", "zero_phonon_line_eV": 2.86, "relaxation_energy_eV": 1.24, "mean_phonon_energy_meV": 68, "huang_rhys_factor": 18.2, "classical_barrier_to_nonradiative_capture_eV": 0.52, "emission_peak_if_radiative_eV": 1.61, "emission_width_at_300_K_eV": 0.74}}, "ground_state": {"method": "r²SCAN", "program": "our DFT code", "energy_above_hull_meV_per_atom": 0, "magnetic_order": "none"}, "notes_on_the_results": {"notes": ["Aligned by the mean electrostatic potential, HSE06's valence-band top lies 0.82 eV below r²SCAN's, and its conduction-band bottom 0.29 eV above r²SCAN's, whose gap is 4.03 eV with the supercell's settings. These values leave out spin–orbit coupling, which hardly changes the ground state's gap. Unless it is said below, a deep level stays put while those edges move, so its depth changes by that edge's shift.", "The formation energies and levels are from single points in our DFT code with r²SCAN, at the same k-point, on the structures that VASP relaxed: the perfect cell's and the defect's at charges of +1, 0 and −1. The elements' energies are our DFT code's too, as the chemical potentials are. The structures, the spins, the orbitals that decide which states count and the relaxation that follows a capture are VASP's. So are r²SCAN's own gap and band edges above, and the energy by which the perfect crystal traps a carrier, which therefore compares only roughly with the energies here.", "At a charge of −1, it has 2 Sb at 1.99 to 2.01 Å and 4 Li at 2.08 to 2.37 Å, where O had 2 Sb at 2.01 to 2.05 Å and 4 Li at 2.18 to 2.55 Å. At a charge of 0, with one unpaired electron and 73% of the atoms' spin on one N, it has 2 Sb at 2.09 Å and 4 Li at 2.15 to 2.45 Å, where O had 2 Sb at 2.01 to 2.05 Å and 4 Li at 2.18 to 2.55 Å. At a charge of +1, with two unpaired electrons and 63% of the atoms' spin on one N, it has 2 Sb at 2.13 to 2.18 Å, 4 Li at 2.28 to 2.57 Å and 1 O at 2.58 Å, where O had 2 Sb at 2.01 to 2.05 Å, 4 Li at 2.18 to 2.55 Å and 1 O at 2.62 Å.", "At a charge of 0 the defect can capture an electron from the conduction-band bottom, which frees 2.86 eV. The atoms then move, by 1.6 amu^½ Å in mass-weighted distance, and give 1.24 eV to phonons, so the emission peaks at 1.61 eV. Of that relaxation, 0.45 eV is the correction for the cell's size, mostly for the ions' polarisation beyond it. The motion and its forces are only those within the cell. By the forces that set off that motion, the phonons' mean energy is 68 meV, and so the Huang–Rhys factor is 18. That makes the band 0.69 eV wide at half its height in the cold, and 0.74 eV at 300 K. The two states' parabolas cross 0.52 eV up, which is the classical barrier to capture without light. Any error in HSE06's gap passes into these energies. Stiff modes rule the phonons' mean energy, so the Huang–Rhys factor is a lower bound. The electron is taken from its band's edge, though by this method it first traps itself in this crystal, by 0.50 eV, which would lower the zero-phonon line by as much. In our tests in GaN, this method's emission peaks were 0.15 to 0.9 eV too low.", "With two or more holes, this defect may have a lower structure than the search found, since the atoms around it can then bond or move in more ways than were tried. So the values that this is likeliest to change aren't given, and the others are for the structures that were found."]}, "run_times": {"this_property": ["Our DFT code, r²SCAN single point (16 atoms, 60 k-points): 8 s on 4 vCPUs (Intel Xeon 6975P-C).", "Our DFT code, HSE06 single point with band energies (16 atoms, 45 k-points, bands at 2 k-points): 59 s on 16 vCPUs (Intel Xeon).", "Our DFT code, r²SCAN single point with band energies (16 atoms, 126 k-points, bands at 4 k-points): 13 s on 4 vCPUs (Intel Xeon 6975P-C).", "Our DFT code, r²SCAN DFPT Γ-point phonons, permittivity and Born charges with their ground state (16 atoms, 60 k-points, further k-points of its own for the field's response): 26 s on 16 vCPUs (AMD EPYC).", "pydefect, finite-size charge corrections, 12 runs: 2 to 3 s each on 4 vCPUs (AMD EPYC), summing to 33 s.", "Our DFT code, r²SCAN single point, 4 runs (96 atoms, 1 k-point): from 29 s (charged cell) to 58 s (spin-polarised, charged cell) on 4 vCPUs (Intel Xeon), summing to 3.3 min.", "Its runs, timed or not, include those on the perfect crystal, and any on an element, but not those behind its hull of competing phases."]}}